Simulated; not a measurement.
{"formula": "MnNpO4", "space_group": "Cmmm", "property": "band gap", "method": {"name": "HSE06, without phonons or spin–orbit coupling", "program": "dft", "known_error": "We have no test on such magnets, and in our tests on four magnetic dioxides of actinides HSE06 missed the measured gap by 0.3 eV on average."}, "notes": ["The least direct gap is taken within one spin.", "HSE06's band edges were sought on its k-mesh, at points where the ground state's bands lie at or near their edges, and where its own levels pointed to a narrower gap. So a place that symmetry doesn't fix is usually taken from those bands, and is only rough.", "HSE06 can hold up moments and open a false gap in a compound that is really a metal, as many with one d electron or a mixed valence are.", "HSE06 with spin–orbit coupling isn't set up here for magnets.", "Spin–orbit coupling, which is left out, splits a partly filled f shell, and may change this gap markedly.", "Coordinates of k are in the reciprocal axes of the conventional cell.", "The remaining notes are on the crystal's structure and ground state.", "A partly filled 5f shell has several states in r²SCAN, and a calculation can end in one that is up to 0.1 eV per atom above the lowest, with another gap and another ranking of the magnetic orders.", "The ground state's moments on neptunium are the spins alone, without the orbital moments that spin–orbit coupling brings. The real moments on neptunium, and their order, may be quite different, or they may vanish.", "r²SCAN puts the filled 5f levels of neptunium too high and the empty ones too low, which can close a gap, and then makes its magnetic order unreliable.", "r²SCAN+U can choose the wrong magnetic order, or give one to a crystal that really has none."], "caution": "The crystal's structure or ground state is in some doubt; see the notes after the results.", "values": {"band_gap_eV": 0.7, "gap_type": "indirect", "valence_top_at": "zone-boundary point k = (0.5, 0.5, 0.5)", "conduction_bottom_at": "near k = (0, 0.79, 0.5)", "least_direct_gap_eV": 0.76, "least_direct_gap_at": "zone-boundary point k = (0.5, 0.5, 0.5)", "band_gap_with_spin_orbit_eV": null, "sizes_of_the_largest_moments_within_atomic_spheres_μB": {"Mn": 4.06, "Np": 1.2}}, "structure": {"cell": {"a": 6.61, "b": 6.675, "c": 3.473}, "sites": [["Mn", "2a", 0, 0, 0], ["Np", "2c", 0.5, 0, 0.5], ["O", "4h", 0.206, 0, 0.5], ["O", "4i", 0, 0.3061, 0]], "relaxed_in": "r²SCAN+U (U = 1.7 eV on Mn)", "starting_structure": "a calculated one, made by putting other elements into a structure from the Materials Project or the Crystallography Open Database and relaxing it with the learned potential PET-OMat"}, "ground_state": {"method": "r²SCAN+U", "program": "dft", "energy_above_hull_meV_per_atom": 9, "band_gap_eV": 0.0, "band_gap_with_spin_orbit_eV": 0.0, "magnetic_order": "ferromagnetic"}, "notes_on_the_results": {"notes": ["Both edges belong to the majority spin.", "The structure was relaxed as a metal's, since r²SCAN+U leaves it no gap.", "The remaining notes are on the crystal's structure and ground state.", "The crystal comes out as a metal with its U, which suits insulators: a U favours moments, and an order of charges or orbitals that would open a gap can be missed."]}, "run_times": {"this_property": ["HSE06 single point with band energies, 3 runs (6 atoms, 216 k-points, spin-polarised): from 98 s (bands at 4 k-points) to 2.2 min (bands at 5 k-points) on 16 vCPUs (Intel Xeon), summing to 5.7 min.", "PBEsol+U single point, 2 runs (6 atoms, 45 k-points, spin-polarised): 2 to 3 s each on 4 vCPUs.", "PBEsol+U search for the lowest filling of the orbitals (6 atoms, 45 k-points, spin-polarised, light settings): 3 s on 4 vCPUs (AMD EPYC 9R45).", "Together these used 91 vCPU-minutes."]}}